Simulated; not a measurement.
{"formula": "Ni5Rh2Cu2", "space_group": "C2/m", "property": "Bader charges", "method": {"name": "r²SCAN, with Bader's analysis of the density", "program": "our DFT code", "known_error": "In our tests on over 100 crystals, our DFT code's and VASP's mean charges of an element differed by 0.01 e in the median, and by about 0.3 e at most, in perchlorates, where our DFT code's match a calculation with all the electrons."}, "notes": ["Sites are numbered by element in the order of the structure's list, and are given only where an element's atoms differ by 0.05 e or more.", "A Bader charge is not an oxidation state: in a salt it's usually smaller, and in an alloy it also counts how the atoms share the space.", "Our own script averages the atoms' charges, and gives any maximum of the density on a bond between two like atoms of a non-metal or metalloid to those atoms.", "Electrons between the atoms, as in an electride, count as an atom's unless the density has a maximum there.", "The remaining notes are on the crystal's structure and ground state.", "r²SCAN can give a metal moments that are too large, or that the real one lacks, and can choose the wrong order."], "caution": "The crystal's structure or ground state is in some doubt; see the notes after the results.", "structure": {"cell": {"a": 10.819, "b": 3.565, "c": 5.716, "beta": 108.92}, "sites": [["Ni", "2a", 0, 0, 0], ["Ni", "4i", 0.2216, 0, 0.3295], ["Ni", "4i", 0.3299, 0, 0.0012], ["Rh", "4i", 0.4419, 0, 0.6721], ["Cu", "4i", 0.1156, 0, 0.6746]], "relaxed_in": "r²SCAN", "starting_structure": "a calculated one from the Alexandria database"}, "values": {"mean_charges_e": {"Ni": 0.08, "Rh": -0.29, "Cu": 0.1}, "charges_of_unlike_sites_e": {"Ni1": 0.11, "Ni2": 0.09, "Ni3": 0.05}, "mean_basin_volumes_Å3": {"Ni": 10.7, "Rh": 14.7, "Cu": 10.6}}, "ground_state": {"method": "r²SCAN", "program": "our DFT code", "energy_above_hull_meV_per_atom": 39, "magnetic_order": "ferromagnetic"}, "notes_on_the_results": {"notes": ["The remaining notes are on the crystal's structure and ground state.", "The ground state leaves out spin–orbit coupling, which is strong on Rh, and can change or remove the moments, and with them the order and any gap."]}, "run_times": {"this_property": ["Our DFT code, r²SCAN single point with Bader charges (9 atoms, 972 k-points, spin-polarised): 79 s on 16 vCPUs (AMD EPYC)."]}}